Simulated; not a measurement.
{"formula": "AuSbO3", "space_group": "C2/m", "property": "Mössbauer parameters", "of": {"nucleus": "197Au"}, "method": {"name": "r²SCAN", "program": "dft", "known_error": "Those of linear gold(I) were 11 to 38% too small, and those of square-planar gold(III) up to 1.9 mm/s off, most of all where the measured one is near zero."}, "notes": ["Spin–orbit coupling is left out, which can move the gradients at and beside Au and Sb. In our tests it moved some heavy elements' by next to nothing, and Bi's in Bi₂Se₃ by over half."], "caution": "The crystal's structure or ground state is in some doubt; see the notes after the results.", "values": {"sites": {"Au": {"isomer_shift_mm_per_s": null, "quadrupole_splitting_mm_per_s": -2.43, "Vzz_1e21_V_per_m2": -22.8, "asymmetry": 0.14, "Vzz_axis": "towards a neighbouring O"}}}, "structure": {"cell": {"a": 5.394, "b": 9.218, "c": 6.471, "beta": 105.76}, "sites": [["Au", "4g", 0, 0.1813, 0], ["Sb", "4h", 0, 0.34, 0.5], ["O", "4i", 0.4458, 0, 0.6832], ["O", "8j", 0.1294, 0.1893, 0.329]], "relaxed_in": "r²SCAN", "starting_structure": "a calculated one from the Open Quantum Materials Database"}, "ground_state": {"method": "r²SCAN", "program": "dft", "energy_above_hull_meV_per_atom": 40, "magnetic_order": "none"}, "notes_on_the_results": {"notes": ["The parameters are for atoms at rest. Velocities are for the γ ray of 77.3 keV. The splitting has the sign of eQVzz, for the ground level's tabulated quadrupole moment Q of +547 mb (Stone, IAEA, INDC(NDS)-0833, 2021).", "At Au the isomer shift comes out as −0.96 mm/s.", "By Löwdin's projections in the DFT code, Au's d orbitals hold 9.60 electrons, and dxy + dx²−y² − (dxz + dyz)/2 − dz² is +0.35, with z along the axis of Vzz. These counts move charge from anions to cations, so they compare only between sites with like neighbours, and to about 0.03 electron. A positive imbalance makes Vzz more positive, but uneven p orbitals, which aren't counted, often outweigh it.", "The isomer shift is against a source in Pt, from the density at the nucleus by a straight line that is fitted to the measured shifts of 12 sites. It misses those by nearly a fifth of their range, so the shift isn't given as a value.", "The remaining notes are on the crystal's structure and ground state.", "The ground state's bands, in r²SCAN, touch or overlap only slightly, and that functional can close a real gap."]}, "run_times": {"this_property": ["r²SCAN single point with electric field gradients (10 atoms, 2,700 k-points): 68 s on 16 vCPUs (Intel Xeon).", "r²SCAN single point with electric field gradients on a coarser k-mesh as a check (10 atoms, 1,296 k-points): 98 s on 4 vCPUs (Intel Xeon).", "r²SCAN single point (10 atoms, 567 k-points): 12 s on 16 vCPUs (AMD EPYC).", "Together these used 28 vCPU-minutes."]}}